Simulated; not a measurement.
{"formula": "PbC10N2H8Br2", "space_group": "C2/m", "property": "electric field gradients and quadrupole couplings", "method": {"name": "r²SCAN+rVV10", "program": "dft", "known_error": "In our tests on 74 crystals, 83 quadrupole couplings of various elements lay typically 10% from the measured ones, and within 25% four times in five, though small ones can be far off."}, "notes": ["The gradients are for atoms at rest. Vzz is the tensor's principal value of largest size. A coupling is the size of eQVzz/h, for the isotope's tabulated quadrupole moment Q (Stone, IAEA, INDC(NDS)-0833, 2021). A site's number counts its element's sites in the structure's order.", "Spin–orbit coupling is left out, which can move the gradients at and beside Pb. In our tests it moved some heavy elements' by next to nothing, and Bi's in Bi₂Se₃ by over half.", "We haven't compared a gradient at Pb with measurement, so the known error doesn't cover it.", "Our tests had no ²H, and no ¹⁴N in a molecule. Where water or a CH₃, NH₃ or NH₄ group turns, a measured coupling is an average, and can be far smaller.", "The remaining notes are on the crystal's structure and ground state.", "Without spin–orbit coupling, the gap in r²SCAN+rVV10 of a halide of Tl or Pb is typically about 10% too narrow."], "values": {"sites": {"N": {"Vzz_1e21_V_per_m2": -7.93, "asymmetry": 0.28, "isotope": "14N", "quadrupole_coupling_size_MHz": 3.92, "highest_NQR_line_MHz": 3.22}, "H1": {"Vzz_1e21_V_per_m2": 2.74, "asymmetry": 0.08, "isotope": "2H", "quadrupole_coupling_size_MHz": 0.189, "highest_NQR_line_MHz": 0.146}, "H2": {"Vzz_1e21_V_per_m2": 2.81, "asymmetry": 0.08, "isotope": "2H", "quadrupole_coupling_size_MHz": 0.194, "highest_NQR_line_MHz": 0.15}, "Pb": {"Vzz_1e21_V_per_m2": -1.05, "asymmetry": 0.29}, "C1": {"Vzz_1e21_V_per_m2": 3.31, "asymmetry": 0.36}, "C2": {"Vzz_1e21_V_per_m2": 2.99, "asymmetry": 0.74}, "C3": {"Vzz_1e21_V_per_m2": 3.15, "asymmetry": 0.1}, "Br": {"Vzz_1e21_V_per_m2": -10.2, "asymmetry": 0.43, "Vzz_axis": "along b", "isotope": "79Br", "quadrupole_coupling_size_MHz": 76.2, "highest_NQR_line_MHz": 39.2}}}, "structure": {"cell": {"a": 12.064, "b": 12.419, "c": 4.135, "beta": 97.69}, "sites": [["N", "4g", 0, 0.2146, 0], ["H", "8j", 0.1475, 0.2228, 0.8], ["H", "8j", 0.1551, 0.4202, 0.7921], ["Pb", "2a", 0, 0, 0], ["C", "4g", 0, 0.4405, 0], ["C", "8j", 0.0823, 0.2701, 0.8902], ["C", "8j", 0.0856, 0.3815, 0.8858], ["Br", "4i", 0.1825, 0, 0.5722]], "relaxed_in": "r²SCAN+rVV10", "starting_structure": "a measured one from the Crystallography Open Database"}, "ground_state": {"method": "r²SCAN+rVV10", "program": "dft", "energy_above_hull_meV_per_atom": 192, "magnetic_order": "none"}, "notes_on_the_results": {"notes": ["By Löwdin's projections, Br's p orbital along the axis of Vzz holds 1.93 electrons, and the two across it 1.79 each on average. These counts move charge from anions to cations, so they compare only between sites with like neighbours, and to about 0.03 electron. In our tests an imbalance of under 0.2 electron followed the gradient poorly."]}, "run_times": {"this_property": ["r²SCAN+rVV10 single point with electric field gradients (23 atoms, 135 k-points): 9 s on 16 vCPUs (AMD EPYC).", "r²SCAN+rVV10 single point (23 atoms, 135 k-points): 10 s on 16 vCPUs (AMD EPYC).", "Together these used 5.1 vCPU-minutes."]}}